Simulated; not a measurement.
{"formula": "TlCoCrF6", "space_group": "Cm", "property": "effective masses", "method": {"name": "r²SCAN+U without spin–orbit coupling or phonons, as the bare bands' conductivity masses, averaged over each edge's carriers at 300 K", "program": "The DFT code and BoltzTraP2 26.3.1"}, "notes": ["A carrier's mass is the harmonic mean over directions.", "The distance to the next band is the least at one k-point, among the states within 0.1 eV of the edge.", "A density-of-states mass is that of one band with both spins which would hold as many carriers.", "The moments are held in their order, which a real crystal may have lost at 300 K. Another order, even of nearly the same energy, can halve or double a heavy mass.", "Values are capped at 50 mₑ. A heavier mass is only rough, and the interpolation's noise can make it far too light.", "These masses can depend strongly on the U, and with the same U two codes differed by a quarter in one of our tests. Real carriers in such a crystal may hop as small polarons, which are left out.", "Coordinates of k are in the reciprocal axes of the conventional cell.", "The remaining notes are on the crystal's structure and ground state.", "In our tests on five chlorides and bromides, the gap in r²SCAN with a U was up to 1.5 eV too narrow. We have tested no fluoride, whose gap may be several eV too narrow.", "r²SCAN+U can choose the wrong magnetic order, or give one to a crystal that really has none.", "With a U, an order of the d orbitals can distort a crystal far more than it really does."], "caution": "Some of these results are doubtful; see the notes after them.", "values": {"electron_mass_mₑ": 2.3, "electron_masses_by_direction_mₑ": {"along c": 0.8, "normal to the bc plane": "over 50", "along b": "over 50"}, "electron_density_of_states_mass_mₑ": 4.1, "effective_density_of_conduction_states_at_300_K_per_cm3": 2.1e+20, "conduction_bottom_at": "Γ", "distance_to_the_next_conduction_band_of_its_spin_eV": 0.56, "distance_to_the_conduction_bottom_of_the_other_spin_eV": 1.05, "hole_mass_mₑ": 20, "hole_masses_by_direction_mₑ": {"along b": 10, "at 23° from the normal to the ab plane": 20, "at 3° from [10−1]": "over 50"}, "hole_density_of_states_mass_mₑ": 13, "effective_density_of_valence_states_at_300_K_per_cm3": 1.1e+21, "valence_top_at": "zone-boundary point k = (0.5, 0.5, 0)", "distance_to_the_next_valence_band_of_its_spin_eV": 0.01, "distance_to_the_valence_top_of_the_other_spin_eV": 0.64}, "structure": {"cell": {"a": 12.681, "b": 7.318, "c": 7.312, "beta": 125.04}, "sites": [["Tl", "2a", 0, 0, 0], ["Tl", "2a", 0.1884, 0, 0.6877], ["Co", "4b", 0.343, 0.2496, 0.4388], ["Cr", "2a", 0.5928, 0, 0.4441], ["Cr", "2a", 0.5934, 0, 0.9446], ["F", "2a", 0.2613, 0, 0.3819], ["F", "2a", 0.534, 0, 0.1355], ["F", "2a", 0.6522, 0, 0.7532], ["F", "2a", 0.9243, 0, 0.537], ["F", "4b", 0.2119, 0.3103, 0.1133], ["F", "4b", 0.2175, 0.3155, 0.5204], ["F", "4b", 0.4685, 0.1842, 0.7714], ["F", "4b", 0.474, 0.19, 0.3751]], "relaxed_in": "r²SCAN+U (U = 2.3 eV on Co and 1 eV on Cr)", "starting_structure": "a calculated one from the Alexandria database"}, "ground_state": {"method": "r²SCAN+U", "program": "dft", "energy_above_hull_meV_per_atom": 6, "magnetic_order": "ferrimagnetic", "kind_of_order_is_decided_in_this_method": false}, "notes_on_the_results": {"notes": ["Electrons, whose edge lies at Γ: 0.80 mₑ along c, 54 normal to the bc plane and 85 along b, with a harmonic mean of 2.33. Their density-of-states mass, that of one band with both spins which would hold as many carriers as all their valleys do, is 4.13 mₑ. At the edge's own wavevector, the next band of its spin lies 0.66 eV higher. Among the states within 0.1 eV of the edge, that vertical distance falls to about 0.56 eV. The other spin's edge lies about 1.05 eV higher.", "Holes, whose edge lies at the zone-boundary point k = (0.5, 0.5, 0): 10.4 mₑ along b, 20.4 at 23° from the normal to the ab plane and 190 at 3° from [10−1], with a harmonic mean of 19.9. Their density-of-states mass, that of one band with both spins which would hold as many carriers as all their valleys do, is 12.8 mₑ. At the edge's own wavevector, the next band of its spin lies 0.16 eV lower. Among the states within 0.1 eV of the edge, that vertical distance falls to about 0.01 eV. The other spin's edge lies about 0.64 eV lower.", "HSE06 puts the valence top at zone-boundary point k = (0.5, 0.5, −0.5), so the holes' masses may differ from these.", "The remaining notes are on the crystal's structure and ground state.", "The crystal's structure is within 0.1 Å of space group Ima2.", "The crystal's relaxation began in space group Imma with 18 atoms in the primitive cell, and didn't keep that symmetry.", "The magnetic order is undecided, since the lowest states are too close to rank with confidence.", "The gap depends on the order: in r²SCAN+U and on the same k-points, another state, with a net moment of 3.0 μB per formula unit, has a gap that is 0.41 eV wider."], "on_the_method": {"known_error": "We have no test on magnets or on bands as narrow as its holes', whose masses depend strongly on the functional and the U, and whose real carriers often hop as small polarons."}}, "run_times": {"this_property": ["r²SCAN+U single point with band energies, 5 runs (18 atoms, 5×5×5 k-mesh, spin-polarised): from 43 s (bands at 58 k-points) to 3.2 min (bands at 320 k-points) on 16 vCPUs, summing to 7.8 min.", "BoltzTraP2, band interpolation and Boltzmann transport (18 atoms, 5 bands, 581 irreducible k-points): 5 s on 4 vCPUs (AMD EPYC).", "Together these used 2.1 vCPU-hours."]}}